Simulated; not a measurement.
{"formula": "MnGa", "space_group": "I4_1/amd", "property": "magnetic moments under pressure", "method": {"name": "r²SCAN, from cells of slightly less and more volume with the shape and atoms relaxed, at 0 K", "program": "dft", "known_error": "In our tests of r²SCAN on three strongly magnetic metals, the net moment's fall with pressure was within 12% of the measured one in two of them, but three times too small in YFe₂, and in 29 crystals whose d ln m/d ln V was 1 or more, another meta-GGA found no magnetic order in half, and typically differed by a factor of two in the rest."}, "notes": ["r²SCAN can give V, Cr or Mn moments that are too large, or that the real metal lacks, and may then make it far too soft. In one test, on ten metals in which a third or more of the atoms were of those elements and had at least 1 μB, three bulk moduli were 24 to 43% below the measured ones, and the rest within 18%.", "The remaining notes are on the crystal's structure and ground state.", "r²SCAN can give a metal moments that are too large, or that the real one lacks, and can choose the wrong order.", "r²SCAN's large moments on Mn made several metals' volumes over 5% too large in our tests."], "caution": "The crystal's structure or ground state is in some doubt; see the notes after the results.", "structure": {"origin_choice": 2, "cell": {"a": 3.65, "c": 8.458}, "sites": [["Mn", "4a", 0, 0.75, 0.125], ["Ga", "4b", 0, 0.25, 0.375]], "relaxed_in": "r²SCAN", "starting_structure": "a calculated one from the Alexandria database"}, "values": {"log_moment_slope_with_log_volume": 0.67, "hydrostatic_bulk_modulus_GPa": 109}, "ground_state": {"method": "r²SCAN", "program": "dft", "energy_above_hull_meV_per_atom": 27, "magnetic_order": "ferromagnetic"}, "notes_on_the_results": {"notes": ["With 2% less and more volume (steps of 0.02 in ln V), and the shape and atoms relaxed, in the same magnetic order, the pressure changes by +2.29 and −2.06 GPa, which is a bulk modulus of 109 GPa. Each 1% of volume changes a by 0.32% and c by 0.36%.", "The integral of the spin density's size, which is 1.86 μB per atom, changes by −1.33% when squeezed and by +1.33% when stretched, so d ln m/d ln V is 0.67. The net moment changes by −0.026 and +0.027 μB per formula unit.", "The remaining notes are on the crystal's structure and ground state.", "The crystal lies 27 meV per atom above another structure of this formula, one from the Materials Project in space group P4/mmm."]}, "run_times": {"this_property": ["r²SCAN relaxation in a fixed cell, 5 runs (4 atoms, 3,888 k-points, spin-polarised, 1 step): 7 to 15 s each on 16 vCPUs, summing to 57 s."]}}